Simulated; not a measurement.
{"series": "The residual resistivity of Mo2N (fcc metal with ordered N in half of its octahedral holes) with vacancies on sites of Mo", "what_changes": "their number", "about": "These values are gathered from the members' own records, and the series may have further members that aren't given here. A pair of members is compared in the methods that have both. The methods disagree on it if two put it in opposite orders, each by more than any stated margin, and it's otherwise too close to tell if one is within that margin. Signs are counted likewise. A percentage is null where the mean size is within the margin. Agreement between methods doesn't show that they're right.", "quantities": [{"quantity": "the residual resistivity, in µΩ·cm", "methods_and_checks": ["The Kubo–Greenwood formula on plane-wave DFT in VASP, with our own extrapolation from an added scattering rate η to none, in three random supercells of about 200 sites, with their atoms at rest after relaxations by a learned potential and then PBEsol. The cells' scatter leaves a value unsure by several per cent or more, in all the methods alike, so close members' order is unsure. We didn't calculate whether a crystal would hold so much disorder. We compared about 680 of our results with about 3 defects for each 100 sites, in PBEsol, with the dilute limit by another method and program, which they needn't match exactly. In hosts with ample carriers, about 530 defects with no spin gave a median of 0.99 times that limit, with four fifths between 0.78 and 1.22 times, and all between 0.3 and 2.5. Another 70 weak scatterers, whose limit is under 5 µΩ·cm, gave 0.8 to 2.3 times, and 34 that were run with spin 0.2 to 1.9. In semimetals and other hosts with few carriers, 46 gave 0.1 to 3.3 times. That leaves out the cases that we call unresolved and ten whose guests lay in another place, and no larger amount was compared. The functionals share these errors, so their spread is no bound on them. This method narrowly passed its lab check on crystals. r²SCAN (or PBEsol, for three with moments) was off by a factor of 1.32 on average, where our limit for passing is 1.35, against the measured residual resistivities of 21 crystals with 2 to 26% of vacancies or solutes. It gave 0.6 to 1.3 times the measured value, but 3.5 times for one nitride whose perfect crystal is unstable. It put in the right order all ten pairs that differ only in amount, and whose measured values differ by over 20%. None had interstitials or exchanged atoms, and none was of NiAl, TiN, Ru, Mo, Rh or Ir."], "members": [{"member": "3.1 for each 100 of all its sites, which is 5% of its Mo sites", "note": "Even with no defects, the shaken crystal's atoms ended 0.11 Å (rms) from the sites that another functional gave, so the host is unstable, or its structure depends on the functional. Its own distortion is in these values and in the perfect crystal's. Even the perfect crystal changed its shape by 3% as it relaxed, from the one that another functional gave, and so may no longer have the named structure.", "r²SCAN": 93.1, "PBEsol": 90.4, "LDA": 90.1}, {"member": "6.2 for each 100 of all its sites, which is 9% of its Mo sites", "note": "Even with no defects, the shaken crystal's atoms ended 0.11 Å (rms) from the sites that another functional gave, so the host is unstable, or its structure depends on the functional. Its own distortion is in these values and in the perfect crystal's. Even the perfect crystal changed its shape by 3% as it relaxed, from the one that another functional gave, and so may no longer have the named structure.", "r²SCAN": 144.0, "PBEsol": 139.0, "LDA": 138.0}, {"member": "12.0 for each 100 of all its sites, which is 18% of its Mo sites", "note": "Even with no defects, the shaken crystal's atoms ended 0.11 Å (rms) from the sites that another functional gave, so the host is unstable, or its structure depends on the functional. Its own distortion is in these values and in the perfect crystal's. Even the perfect crystal changed its shape by 3% as it relaxed, from the one that another functional gave, and so may no longer have the named structure.", "r²SCAN": 178.0, "PBEsol": 171.0, "LDA": 170.0}], "agreement": {"margin": 2.0, "all methods": {"on_each_member's_sign": {"agree": 3, "disagree": 0}, "on_each_pair's_order": {"agree": 3, "disagree": 0}}, "PBEsol against r²SCAN": {"on_each_member's_sign": {"agree": 3, "disagree": 0}, "on_each_pair's_order": {"agree": 3, "disagree": 0}, "mean_difference": -4.9, "mean_absolute_difference_as_percent_of_the_mean_size": 3.5, "mean_absolute_difference_in_changes_between_members_as_percent_of_their_mean_size": 5.1}, "LDA against r²SCAN": {"on_each_member's_sign": {"agree": 3, "disagree": 0}, "on_each_pair's_order": {"agree": 3, "disagree": 0}, "mean_difference": -5.67, "mean_absolute_difference_as_percent_of_the_mean_size": 4.1, "mean_absolute_difference_in_changes_between_members_as_percent_of_their_mean_size": 5.9}}}]}